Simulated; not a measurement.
{"formula": "BaLa2BeO5", "space_group": "P2_1/c", "property": "large polarons", "method": {"name": "r²SCAN, by Fröhlich's model and Feynman's solution of it, from the band masses, the Born charges and the vibrations at Γ", "program": "dft", "known_error": "In our tests on six simple semiconductors and halides, the electrons' coupling lay within 20% of the value that follows from measurements in five (listed by Devreese, arXiv:cond-mat/0004497) and was half of it in CuCl (whose measured phonon we took from memory), and holes, edges of d or f bands and compounds of Pb, Bi or Po weren't tested."}, "notes": ["Masses are in electron masses, at the polar phonons' energy from each band edge, and α is the Fröhlich coupling. The model leaves out short-range forces, which can trap a carrier whatever its α.", "Here k is in the reciprocal vectors of the cell that is given.", "The remaining notes are on the crystal's structure and ground state.", "The gap in r²SCAN is typically 20 to 30% too narrow, by our tests."], "values": {"electron_frohlich_coupling": 4.51, "electron_polaron_binding_meV": 295, "electron_polaron_mass_m_e": 11, "hole_frohlich_coupling": 4.03, "hole_polaron_binding_meV": 262, "hole_polaron_mass_m_e": 7.3, "mean_longitudinal_polar_phonon_meV": 61}, "structure": {"cell": {"a": 7.508, "b": 6.819, "c": 9.905, "beta": 90.69}, "sites": [["Ba", "4e", 0.0196, 0.0825, 0.3276], ["La", "4e", 0.2539, 0.5915, 0.4774], ["La", "4e", 0.4764, 0.083, 0.3246], ["Be", "4e", 0.259, 0.1922, 0.5969], ["O", "4e", 0.0702, 0.1938, 0.0629], ["O", "4e", 0.2747, 0.5159, 0.011], ["O", "4e", 0.275, 0.1315, 0.766], ["O", "4e", 0.2819, 0.6656, 0.7166], ["O", "4e", 0.4388, 0.1825, 0.0645]], "relaxed_in": "r²SCAN", "starting_structure": "a measured one from the Crystallography Open Database"}, "ground_state": {"method": "r²SCAN", "program": "dft", "energy_above_hull_meV_per_atom": 0, "magnetic_order": "none"}, "notes_on_the_results": {"notes": ["ε∞ is 4.37 and ε₀ is 22.0, and 1/ε∞ − 1/ε₀, as a mean over directions, is 0.183. The longitudinal polar modes that screen most lie between 50 and 98 meV.", "Electrons, at Γ: the conductivity mass is 3.0, and α uses ⟨√m⟩² = 2.6. Summed over the polar modes, α is 4.51, and with a mean phonon of 61 meV the length √(ħ/2mω) is 4.9 Å. The polaron is bound by 295 meV, and its mass is 11. With the band's anisotropy, the coupling adds to the polaron's mass, to first order, as α = 4.99 would in a round band. So heavy a carrier, with so short a length, may really be a small polaron, which this model doesn't describe. The band is no ellipsoid, and by a rough estimate its warping could change the polaron's mass by a tenth to a fifth. Another valley at a point near k = (0.5, 0.43, 0), 0.07 eV further from the gap, is left out.", "Holes, at Γ: the conductivity mass is 2.4, and α uses ⟨√m⟩² = 2.1. Summed over the polar modes, α is 4.03, and with a mean phonon of 61 meV the length √(ħ/2mω) is 5.4 Å. The polaron is bound by 262 meV, and its mass is 7.3. With the band's anisotropy, the coupling adds to the polaron's mass, to first order, as α = 4.77 would in a round band. By direction and band, the masses run from about 0.67 to 3.7 or more, so one mass stands for them only roughly. So heavy a carrier, with so short a length, may really be a small polaron, which this model doesn't describe. The band is no ellipsoid, and by a rough estimate its warping could change the polaron's mass by a tenth to a fifth.", "Each band within 0.12 eV of an edge is calculated out to 0.4 Å⁻¹ from it, and interpolated smoothly between the calculated directions. The conductivity mass is from the carriers' mean squared speed in those bands, by Boltzmann's weights. Their kT is set to two fifths of the phonons' energy, so that a parabolic band's current would be carried at that energy.", "For the coupling and the range of masses, a band is taken as a parabola in each direction, which understates α and the polaron's mass where it flattens further out. Where it doesn't reach the phonons' energy, the parabola is fitted where it comes nearest to that, and is rough. In the coupling, a split-off band counts by its Boltzmann factor at 300 K, or is left out if it's over 0.04 eV away and flat in some direction. A polaron's mass is the conductivity mass times the factor that Feynman's whole solution gives for the ellipsoid that best fits its band."]}, "run_times": {"this_property": ["r²SCAN DFPT Γ-point phonons, permittivity and Born charges with their ground state (36 atoms, 24 k-points, further k-points of its own for the field's response): 3.1 min on 16 vCPUs (Intel Xeon).", "r²SCAN single point with band energies, 7 runs (36 atoms, 24 k-points): from 6 s (bands at 5 k-points) to 62 s (bands at 105 k-points) on 16 vCPUs, summing to 2.7 min.", "Together these used 93 vCPU-minutes."]}}